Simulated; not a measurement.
{"kind": "the pinning of a ferroelectric domain wall by a point defect", "material": "PbTiO₃", "phase": "the tetragonal perovskite (P4mm), whose non-polar parent is cubic", "condition": "a bulk crystal with a and b held at SrTiO₃'s measured lattice constant (doi:10.1007/s002690000103) and c relaxed, as in an epitaxial film", "wall": "180° wall on (100)", "defect": "N in place of O, with a charge of −1", "site": "at (0.5, 0, 0.5) of the non-polar parent's cell", "method": "Plane-wave PAW DFT at 0 K, with no applied field and no zero-point energy, in our DFT code, whose builds are named with the runs below. The main method is r²SCAN+rVV10, on whose forces the structures were relaxed. The periodic cell has 180 sites and two walls, and is 35 Å long. Its vectors are held at the clean cell's, midway through a step. The defect repeats every 7.8 Å along the wall, one to 65 Å², and every energy is for that area. A uniform background balances its charge, with no correction. Its images make a charged sheet, whose field can attract a wall that is more polarisable than a domain. One wall was put at 4 places, 3.9 Å apart. At each, the defect began on its own site, wherever the switching had carried that, and its diffusion wasn't searched. Deep in a domain the defect lies 9.8 Å or more from either wall. Each time DFT relaxed it, the learned potential PET-MAD then relaxed 11 shaken copies, and DFT tried the lowest other forms that it found, and those from the wall's other places, if any. A wall's stated distance leaves out any slide or lean of under a fifth of a step. At its lowest place, the host's moves and any empty site count from a clean cell whose wall lies only about there, which can shift them by 0.1 Å or more. A climbing elastic band joins each place to the next. It began on the clean wall's path, and on another too where PET-MAD found a lower one from other orders of the moving rows. The wall was held flat, so that all the rows of atoms in one plane reverse together, and PET-MAD proposed the band's steps. A wall that moves row by row meets lower barriers. The values in r²SCAN, PBEsol, LDA and HSE06 are single points on the main method's structures, which tend to agree better than separate relaxations would. In one test such points' barriers in the LDA and HSE06 changed by 15 mJ/m² with the cell's length, or about a fifth of a typical 180° wall's. Our DFT code's energies are on a shifted 3×3×1 k-mesh, where the relaxations and the images of the bands had 2×2×1, at a cutoff of 540 eV (510 in HSE06). Its search for lower electronic states was on for each of those points, which were closed shells, without spin.", "numerical_checks": "For 55 cases in AlN, GaN and ZnO, a cell of 1.5 or 2 times the area, with longer columns, changed 54 bindings by 0.012 eV on average (7% of their mean size, and 0.15 eV at most, though some under 0.04 eV rose by half or more), and one by 0.22 eV, or 46% (GaN's N vacancy with a charge of +3, which took another form in the wider cell). But the barrier through the defect, less the clean wall's, fell in 46 of the 47 that have one, on average by about 100% of its mean size, and in nine enough to change its sign. For three defects in PbTiO₃, at 2.25 times the area, those two changes were 27% and 87%. For six at HfO₂'s Pbca wall, at twice the area, they were 7% and 104%, and for a charged vacancy the second changed sign. At another of HfO₂'s (010) walls three bindings fell by 8 to 38%, most for a charged vacancy that had held the wall partway through a step. So barriers, and such bindings, hold only for the cell that is named. Other walls of fluorites, and the niobates, hadn't been compared so. In 16 cases VASP's bindings on the same structures differed by 4% on average. Three times as many shaken copies changed none of 15 defects in AlN, HfO₂ and PbTiO₃ by over 1 meV, but shakes can miss a lower form altogether. Only fluorites can have had such starts, and the method says if they did. ", "series": ["The 180° wall on (100), in PbTiO₃, a bulk crystal with a and b held at SrTiO₃'s measured lattice constant (doi:10.1007/s002690000103) and c relaxed, as in an epitaxial film, with a defect at (0.5, 0, 0.5) of the non-polar parent's cell, in a supercell of 180 sites, changing the defect"], "lab_check": "No measured barrier or binding energy was found, nor any directly measured wall energy, so those are unchecked. The check on walls' widths was missed. In the main method PbTiO₃'s 90° wall has a width 2ξ of 3.5 Å, against 10 to 15 Å imaged at room temperature (65 to 77% less), and its energy of 70 mJ/m² is 40% above an estimate from those images (both as quoted in arXiv:cond-mat/0109257). Its 180° wall on SrTiO₃'s lattice goes from −90% to +90% in 1.4 cells, against 2 to 3 (arXiv:2209.01912). BaTiO₃'s 90° wall couldn't be compared, since its unstrained tetragonal phase is unstable at 0 K. PbTiO₃'s c/a is 1.086 in the main method and 1.167 in plain r²SCAN, against 1.064 at room temperature (2 and 10% more; doi:10.1107/S2052520616005114). Fe paired with an oxygen vacancy pins walls more than Nb does, as the hardening of PZT suggests (PMC5458888).", "frame": "The wall lies in the xy plane, with the domain A above it and B below, and a step moves it upwards, so that B grows. From the non-polar parent, A's cations are shifted against its anions towards +x, and B's towards −x, and at a 90° wall both towards +z as well. A row is a line of atoms along x.", "meanings": "The binding energy is how far the lowest of the wall's places lies below the defect deep in the domain that it prefers. It's about zero or negative for a defect that repels the wall. The highest climb is the largest rise from any place to a later one as the wall passes, where steps beyond those calculated are taken to have the clean barrier.", "binding_energy_eV": {"r²SCAN+rVV10": 0.043, "r²SCAN": 0.042, "PBEsol": 0.046, "LDA": 0.045, "HSE06": 0.05}, "energy_deep_in_B_less_that_deep_in_A_eV": {"r²SCAN+rVV10": 0.001, "r²SCAN": 0.001, "PBEsol": 0.001, "LDA": 0.002, "HSE06": 0.002}, "clean_wall's_barrier_eV": {"r²SCAN+rVV10": 0.335, "r²SCAN": 0.349, "PBEsol": 0.336, "LDA": 0.379, "HSE06": 0.417}, "barrier_of_the_step_through_the_defect_upwards_and_downwards_eV": {"r²SCAN+rVV10": [0.345, 0.344], "r²SCAN": [0.358, 0.358], "PBEsol": [0.354, 0.354], "LDA": [0.411, 0.41], "HSE06": [0.421, 0.42]}, "highest_climb_to_pass_the_defect_upwards_and_downwards_eV": {"r²SCAN+rVV10": [0.378, 0.377], "r²SCAN": [0.392, 0.391], "PBEsol": [0.383, 0.382], "LDA": [0.426, 0.424], "HSE06": [0.469, 0.468]}, "agreement": "The methods agree on the sign of the defect's binding energy to the wall, and span 16% of the largest value. The methods agree on the sign of the barrier of the step through the defect, as the mean of its two directions, less the clean wall's, and span 91% of the largest value. The methods agree on the sign of the highest climb to pass the defect, in the harder direction, less the clean wall's barrier, and span 17% of the largest value.", "as_the_wall_passes": {"states": ["defect deep in A", "wall 5.9 Å below the defect", "top of band 1", "wall 2.0 Å below the defect", "top of band 2", "wall 2.0 Å above the defect", "top of band 3", "wall 5.9 Å above the defect", "defect deep in B"], "energies_eV": {"r²SCAN+rVV10": [0.0, -0.01, 0.318, -0.043, 0.302, -0.042, 0.319, -0.01, 0.001], "r²SCAN": [0.0, -0.01, 0.332, -0.042, 0.316, -0.042, 0.333, -0.01, 0.001], "PBEsol": [0.0, -0.01, 0.318, -0.046, 0.308, -0.046, 0.318, -0.01, 0.001], "LDA": [0.0, -0.009, 0.358, -0.045, 0.366, -0.045, 0.359, -0.007, 0.002], "HSE06": [0.0, -0.011, 0.402, -0.05, 0.37, -0.049, 0.403, -0.011, 0.002]}}, "in_r²SCAN+rVV10": {"clean_wall_energy_mJ_per_m2": 177, "single_domain": {"lattice_Å": {"a": 3.905, "c": 4.133}, "tensile_stress_GPa": {"a": 1.4, "c": 0.0}, "change_of_polarisation_as_the_wall_passes_by_Berry_phases_µC_per_cm2": 180.6}, "deep_in_A": {"N in place of O": {"distances_to_the_nearest_counter_ions_Å": [1.94, 1.94, 2.43, 2.44, 3.16, 3.18], "Bader_charge": -1.5}, "furthest_move_of_a_host_atom": "Pb, by 0.11 Å"}, "deep_in_B": {"N in place of O": {"distances_to_the_nearest_counter_ions_Å": [1.94, 1.94, 2.43, 2.44, 3.16, 3.17], "Bader_charge": -1.5}, "furthest_move_of_a_host_atom": "Pb, by 0.10 Å"}, "at_the_lowest_of_the_wall's_places": {"N in place of O": {"distances_to_the_nearest_counter_ions_Å": [1.94, 1.94, 2.46, 2.52, 2.87, 3.24], "Bader_charge": -1.5}, "furthest_move_of_a_host_atom": "Pb, by 0.31 Å"}}, "from_the_last_filled_level_to_the_first_empty_one_on_the_k-mesh_deep_in_A_deep_in_B_and_at_the_lowest_place_eV": {"r²SCAN+rVV10": [2.18, 2.18, 2.21], "HSE06": [3.05, 3.05, 3.08], "with_the_walls_and_no_defect": {"r²SCAN+rVV10": 2.45, "HSE06": 3.34}}, "structure_in_r²SCAN+rVV10": {"about": "The atoms within 3.9 Å of the defect at the lowest of the wall's places, in Å from it.", "atoms": ["N 0.000 0.000 0.000", "Ti 0.276 -1.915 0.062", "Ti 0.278 1.924 0.063", "Pb -1.738 0.014 -1.747", "Pb -1.574 0.002 1.970", "O 0.049 2.037 -1.920", "O 0.053 -2.049 -1.920", "O -0.027 1.981 2.023", "O -0.028 -1.985 2.023", "O -2.102 1.945 0.012", "O -2.101 -1.947 0.011", "Pb 2.229 0.019 -1.804", "O 2.091 2.002 0.008", "O 2.090 -2.008 0.008", "Pb 2.520 0.002 2.035", "O 0.195 -0.002 -3.828"]}, "run_times": ["r²SCAN+rVV10 relaxation of the unit cell in our DFT code, with starts or steps proposed by the learned potential PET-MAD, and its Berry phases, 2 runs (5 atoms): 31 to 37 s each on 8 vCPUs (AMD EPYC).", "r²SCAN+rVV10 relaxations and elastic bands of a clean wall in our DFT code, with starts or steps proposed by the learned potential PET-MAD (45 atoms): 1,074 s on 8 vCPUs (AMD EPYC).", "r²SCAN+rVV10 single points in our DFT code, with a search for lower electronic states (45 atoms): 263 s on 8 vCPUs (AMD EPYC).", "r²SCAN+rVV10 relaxations and elastic bands of the clean wall in the defect's cell, in our DFT code, with starts or steps proposed by the learned potential PET-MAD (180 atoms): 1,959 s on 16 vCPUs (AMD EPYC).", "r²SCAN+rVV10 relaxations of the defect with the wall at one place, in our DFT code, with starts or steps proposed by the learned potential PET-MAD, 6 runs (180 atoms): 332 to 626 s each on 16 vCPUs (AMD EPYC 9755, Intel Xeon 6975P-C).", "r²SCAN+rVV10 relaxations in our DFT code, where the defect's forms at the wall's places differed, from each other's (180 atoms): 582 s on 16 vCPUs (Intel Xeon).", "r²SCAN+rVV10 elastic bands of one step of the wall, in our DFT code, with starts or steps proposed by the learned potential PET-MAD, 3 runs (180 atoms): 1,358 to 2,627 s each on 16 vCPUs (Intel Xeon).", "r²SCAN+rVV10 single points in our DFT code, with a search for lower electronic states, 2 runs (180 atoms): 2,057 to 3,409 s each on 16 vCPUs (AMD EPYC, Intel Xeon 6975P-C).", "r²SCAN single points in our DFT code, with a search for lower electronic states, 2 runs (180 atoms): 1,977 to 4,449 s each on 16 vCPUs (AMD EPYC, Intel Xeon Platinum 8488C).", "PBEsol single points in our DFT code, with a search for lower electronic states, 2 runs (180 atoms): 1,201 to 1,214 s each on 16 vCPUs (AMD EPYC 9755, Intel Xeon).", "LDA single points in our DFT code, with a search for lower electronic states, 2 runs (180 atoms): 327 to 888 s each on 16 vCPUs (AMD EPYC, Intel Xeon 6975P-C).", "HSE06 single points in our DFT code, with a search for lower electronic states, 2 runs (180 atoms): 246 to 452 s each on one H100."]}